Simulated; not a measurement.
{"formula": "Ba8Rh2Au", "space_group": "C2/m", "property": "Bader charges", "method": {"name": "r²SCAN+rVV10, with Bader's analysis of the density", "program": "our DFT code", "known_error": "In our tests on over 100 crystals, our DFT code's and VASP's mean charges of an element differed by 0.01 e in the median, and by about 0.3 e at most, in perchlorates, where our DFT code's match a calculation with all the electrons."}, "notes": ["Sites are numbered by element in the order of the structure's list, and are given only where an element's atoms differ by 0.05 e or more.", "A Bader charge is not an oxidation state: in a salt it's usually smaller, and in an alloy it also counts how the atoms share the space.", "Our own script averages the atoms' charges, and gives any maximum of the density on a bond between two like atoms of a non-metal or metalloid to those atoms.", "Electrons between the atoms, as in an electride, count as an atom's unless the density has a maximum there.", "The values leave out spin–orbit coupling."], "structure": {"cell": {"a": 15.014, "b": 9.073, "c": 7.647, "beta": 90.53}, "sites": [["Ba", "4i", 0.1347, 0, 0.6857], ["Ba", "4i", 0.3852, 0, 0.2904], ["Ba", "8j", 0.1412, 0.2414, 0.1693], ["Rh", "4i", 0.2628, 0, 0.0121], ["Au", "2a", 0, 0, 0]], "relaxed_in": "r²SCAN+rVV10", "starting_structure": "a calculated one from the Alexandria database"}, "values": {"mean_charges_e": {"Ba": 0.65, "Rh": -1.83, "Au": -1.59}, "charges_of_unlike_sites_e": {"Ba1": 0.5, "Ba2": 0.44, "Ba3": 0.84}, "mean_basin_volumes_Å3": {"Ba": 48.7, "Rh": 41.2, "Au": 48.9}}, "ground_state": {"method": "r²SCAN+rVV10", "program": "our DFT code", "energy_above_hull_meV_per_atom": 30, "magnetic_order": "none"}, "run_times": {"this_property": ["Our DFT code, r²SCAN+rVV10 single point with Bader charges (11 atoms, 192 k-points): 28 s on 16 vCPUs (AMD EPYC)."]}}